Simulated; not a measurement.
{"formula": "AgCuZnSnSe4", "space_group": "I-4", "property": "Seebeck coefficient against doping and temperature", "of": {"carriers": "holes"}, "method": {"name": "Boltzmann equation at a constant relaxation time, on HSE06's bands with spin–orbit coupling, as our own script fitted them to its levels and r²SCAN's", "program": "The DFT code and BoltzTraP2 26.3.1", "known_error": "In our tests on five undoped semimetals at 300 K, it had the wrong sign in two, and missed the measured coefficients by 8 to 79 μV/K, while it gave another, Fe₂VAl, a false gap of about 1 eV. In later tests with the DFT code on ScAs and WSi₂, whose bands overlap by over 1 eV, it had the right signs, and missed their small coefficients by up to 7 μV/K. In our tests on 16 doped crystals with gaps under 1 eV in r²SCAN, it missed 66 measured coefficients by 20 μV/K in the median, and nine in ten by under 70."}, "notes": ["BoltzTraP2 interpolated the bands from 214 k-points that symmetry leaves distinct, and misses further points near the edges by about 2 meV.", "Each mass is that of one parabolic band with as many holes and the same conductivity or Seebeck coefficient. Those are of the holes alone, and count the undoped crystal's own among them.", "The values without an axis are for grains of all orientations side by side.", "While one sign of carrier conducts, the coefficient depends on how the relaxation time changes with energy, and not on its length. The second set of values has scattering in proportion to the density of states, which in doped crystals missed measurements by more, nearly always falling short, and sometimes had the wrong sign.", "Doping only moves the Fermi level in the static crystal's bands, which is crude at 10²¹ per cm³. Phonon drag and polarons are left out, and whether the crystal can be so doped or so heated isn't calculated.", "The remaining notes are on the crystal's structure and ground state.", "r²SCAN+rVV10 puts Cu's and Ag's filled d levels too high, so such a compound's gap is typically 0.6 to 1.1 eV too narrow, and can close."], "caution": "Some of these results are doubtful; see the notes after them.", "values": {"net_doping_per_cm3": [1e+18, 1e+19, 1e+20, 1e+21], "seebeck_coefficient_microvolt_per_K": {"300 K": [486, 293, 134, 56], "600 K": [611, 415, 233, 104], "900 K": [396, 486, 300, 140]}, "seebeck_coefficient_with_scattering_by_density_of_states_microvolt_per_K": {"300 K": [394, 209, 72, 23], "600 K": [489, 319, 145, 46], "900 K": [-430, 280, 202, 70]}, "seebeck_coefficient_by_axis_microvolt_per_K": {"a": {"300 K": [490, 296, 132, 57], "600 K": [611, 415, 233, 104], "900 K": [387, 487, 300, 141]}, "c": {"300 K": [477, 288, 136, 55], "600 K": [610, 414, 232, 102], "900 K": [413, 486, 298, 139]}}, "conductivity_over_relaxation_time_1e18_per_ohm_m_s": {"300 K": [0.041, 0.41, 3.7, 33], "600 K": [0.037, 0.37, 3.5, 32], "900 K": [0.046, 0.34, 3.3, 31]}, "conductivity_over_relaxation_time_by_axis_1e18_per_ohm_m_s": {"a": {"300 K": [0.04, 0.4, 3.7, 33], "600 K": [0.036, 0.36, 3.5, 32], "900 K": [0.046, 0.34, 3.3, 31]}, "c": {"300 K": [0.044, 0.42, 3.8, 33], "600 K": [0.038, 0.37, 3.6, 33], "900 K": [0.046, 0.35, 3.4, 31]}}, "undoped_seebeck_coefficient_microvolt_per_K": {"600 K": -449, "900 K": -286}, "undoped_seebeck_coefficient_with_scattering_by_density_of_states_microvolt_per_K": {"600 K": -620, "900 K": -404}, "undoped_seebeck_coefficient_by_axis_microvolt_per_K": {"a": {"600 K": -457, "900 K": -296}, "c": {"600 K": -434, "900 K": -267}}, "undoped_conductivity_over_relaxation_time_1e18_per_ohm_m_s": {"600 K": 0.0025, "900 K": 0.052}, "undoped_conductivity_over_relaxation_time_by_axis_1e18_per_ohm_m_s": {"a": {"600 K": 0.0025, "900 K": 0.053}, "c": {"600 K": 0.0024, "900 K": 0.05}}, "undoped_carriers_of_each_sign_per_cm3": {"600 K": 9600000000000000.0, "900 K": 2.4e+17}, "fermi_level_below_the_valence_band_top_eV": {"300 K": [-0.07, -0.01, 0.08, 0.27], "600 K": [-0.22, -0.1, 0.04, 0.25], "900 K": [-0.39, -0.21, -0.02, 0.23]}, "conductivity_mass_in_electron_masses": {"300 K": [0.68, 0.69, 0.76, 0.86], "600 K": [0.77, 0.77, 0.8, 0.87], "900 K": [0.83, 0.83, 0.84, 0.91]}, "seebeck_mass_in_electron_masses": {"300 K": [0.94, 0.96, 1.1, 1.9], "600 K": [1.2, 1.3, 1.4, 1.9], "900 K": [1.5, 1.5, 1.6, 1.8]}, "highest_power_factor_over_relaxation_time_1e10_W_per_m_K2_s": {"300 K": 10, "600 K": 35, "900 K": 61}, "doping_at_that_power_factor_per_cm3": {"300 K": 1e+21, "600 K": 1e+21, "900 K": 1e+21}, "seebeck_coefficient_at_that_power_factor_microvolt_per_K": {"300 K": 56, "600 K": 104, "900 K": 140}, "with_a_coefficient_of_at_least_100_microvolt_per_K": {"highest_power_factor_over_relaxation_time_1e10_W_per_m_K2_s": {"300 K": 7.5}, "doping_at_that_power_factor_per_cm3": {"300 K": 2e+20}, "seebeck_coefficient_at_that_power_factor_microvolt_per_K": {"300 K": 101}}, "gap_of_these_bands_eV": 0.75}, "structure": {"cell": {"a": 5.804, "c": 11.531}, "sites": [["Ag", "2a", 0, 0, 0], ["Cu", "2c", 0, 0.5, 0.25], ["Zn", "2b", 0, 0, 0.5], ["Sn", "2d", 0, 0.5, 0.75], ["Se", "8g", 0.2257, 0.2497, 0.3727]], "relaxed_in": "r²SCAN+rVV10", "starting_structure": "a calculated one from the Open Quantum Materials Database"}, "ground_state": {"method": "r²SCAN+rVV10", "program": "dft", "energy_above_hull_meV_per_atom": 21, "magnetic_order": "none"}, "notes_on_the_results": {"notes": ["The bands are r²SCAN's, corrected by a fit to HSE06's own levels at 49 k-points. Near the edges the fit misses a point that is left out of it by about 7 meV, on average.", "The bands have a gap of 0.75 eV, against a gap of 0.10 eV in r²SCAN with spin–orbit coupling. HSE06 was made self-consistent on a thin k-mesh, which can widen a narrow gap by about 0.05 eV.", "Within 0.3 eV of their top, the valence bands have maxima at Γ (one valley), at Γ (one valley, 0.03 eV lower) and at Γ (one valley, 0.27 eV lower).", "The undoped crystal's own electrons and holes change the coefficient by 10 μV/K or more up to 10¹⁸ per cm³ at 900 K, and the second set's often at heavier doping and lower temperature too. Those values hang on the gap, and on giving electrons and holes the same relaxation time.", "The undoped values hang on the gap, and the coefficient above all on the assumption that electrons and holes have the same relaxation time. At 600 K they hold only for a perfect crystal, since a real one's defects can outnumber so few carriers. At 300 K the gap is too wide for the sums to give them.", "The highest power factor is sought among the dopings of 10¹⁷ to 10²¹ per cm³ that give the coefficient the carriers' own sign, and leave the Fermi level within 0.5 eV of the gap. At 300, 600 and 900 K it is still rising at one of those limits. At 300 K its coefficient is under 100 μV/K in size, so the carriers' own conduction of heat would leave a poor thermoelectric."]}, "run_times": {"this_property": ["r²SCAN single point, 2 runs (8 atoms): 15 s (200 k-points) and 30 s (4×4×4 k-mesh) on 4 vCPUs.", "r²SCAN single point with band energies, 3 runs (8 atoms, 128 k-points): from 12 s (bands at 3 k-points) to 27 s (bands at 97 k-points) on 4 vCPUs (Intel Xeon 6975P-C), summing to 53 s.", "r²SCAN+SOC single point with band energies, 7 runs (8 atoms, 5×5×5 k-mesh): from 15 s (bands at 6 k-points) to 51 s (bands at 120 k-points) on 16 vCPUs (AMD EPYC), summing to 2.9 min.", "Gaussian-process model of a hybrid's correction to the bands, 4 runs: 1 to 2 s each on 4 vCPUs (AMD EPYC), summing to 7 s.", "HSE06+SOC single point with band energies, 3 runs (8 atoms, 16 k-points, light settings): from 3.0 min (bands at 18 k-points) to 3.1 min (bands at 13 k-points) on 16 vCPUs (AMD EPYC), summing to 9.1 min.", "BoltzTraP2, band interpolation and Boltzmann transport (8 atoms, 10 bands, 214 irreducible k-points): 12 s on 4 vCPUs (AMD EPYC).", "BoltzTraP2, band interpolation and search for valleys (8 atoms, 10 bands, 214 irreducible k-points): 11 s on 4 vCPUs (AMD EPYC).", "Together these used 3.3 vCPU-hours."]}}